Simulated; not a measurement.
{"material": "amorphous Al₀.₈B₀.₂O₁.₅ on monolayer MoS₂", "family": "amorphous insulators on monolayer channels", "design": {"channel": "MoS2", "host": "Al", "guest": "B", "share": 0.2, "nitrogen": 0}, "what": "one periodic stack of amorphous Al₀.₈B₀.₂O₁.₅ and monolayer MoS₂, with two interfaces", "formula": "Al45Mo12B11H8O88S24", "method": "A stack is periodic, with one perfect trigonal prismatic sheet of 12 formula units between the two faces of a film of the insulator. The film was melted and quenched alone by the learned potential PET-MAD, with every mass set to 25 u, and four hydrogens on each face, which extra anions balance (two H₂O in an oxide). Restraints kept it within 21 Å, the anions apart, and each hydrogen on an anion near its face. That potential, with D3's dispersion, laid the sheet on the film and set the stack's height. Then r²SCAN+rVV10 relaxed its atoms for up to about eight steps at Γ, and r²SCAN at one other k-point lined up the sheet and the film's middle by the potentials at their atoms. The insulator's edges are medians over 6 cells of the glass alone, which PET-MAD quenched and r²SCAN relaxed. They are from PBE0 with 1/ε∞ of exact exchange, in one snapshot of PET-MAD's zero-point and 300 K vibrations. The sheet is cut from the 2H crystal, as r²SCAN+rVV10 relaxes that. Its edges are the free sheet's in HSE06, each moved as spin–orbit coupling moves r²SCAN's. The code is our DFT code, but for the crystal, the spin–orbit shifts and the glass's ε∞, which are VASP's.", "check_against_measurements": {"summary": "This method failed its check, against 20 barriers for holes by photoemission on MoS₂ and WS₂ of one or more layers. A change of insulator was 1.31 eV off (root mean square), where 0.5 was allowed and predicting no change gives 1.28. The values were 1.0 eV off, and the worst, one each of TiO₂ and ZnO, 2.5 eV. Three changes of channel on silica were 0.95 eV off, against 0.57. Six conduction edges by internal photoemission were from 0.4 eV too low to 1.4 eV too high. These figures are from before hydrogen was tethered to the anions in the melt. The channel's gap, which the barrier for electrons subtracts, is unchecked, as are the density, the permittivity and the bonds.", "properties": {}}, "caveats": ["The barriers rest on the dipoles of the film's faces, which the potential and the assumed amount of hydrogen set, and the standard errors leave that out. The potential feels no long-range field, and nothing keeps a film unpolarised. So a stack's barriers are for the film's middle, between faces whose own can differ by 2 eV. An insulator that is grown on a sheet may meet it quite differently, and its screening of the sheet's gap isn't included.", "A stack has a gap if r²SCAN gives it over 0.3 eV at its one k-point. The others are averaged in, and the mean is unsound if they are the majority.", "By our own rule, a cell is partly crystallised if its cations' strongest Bragg peak is over half a perfect crystal's. Glassy ones have 0.15 to 0.4 of it, and some lie between.", "The hybrid's gaps of these glasses can miss those of real films by about 2 eV either way. Silica's is 9.9 eV against a measured 8.9 (Afanas'ev and Stesmans, 2000).", "The quick quench leaves defects in some films, such as molecules of water, or silicon with under four anions."], "against_photoemission": "This very pair wasn't compared. In the check's Al₂O₃ on monolayer MoS₂, the insulator's conduction edge over the channel's valence edge is 0.31 eV above one group's measured value, and the barrier for holes is 0.61 eV below one group's measured value. In the check's Al₂O₃ on multilayer MoS₂, the barrier for holes is within 0.1 eV of the median of 2 series of measurements (whose values span 0.0 eV). This design may miss by another amount.", "this_stack": {"electron_barrier_ev": 3.113, "hole_barrier_ev": 2.477, "r2scan_gap_at_one_k_point_ev": 1.927}, "mean_of_all_stacks": {"electron_barrier_ev": 2.609, "hole_barrier_ev": 2.985, "percent_with_a_gap": 100.0}, "partly_crystallised": false, "strongest_bragg_peak_of_the_cations": 0.216, "closest_pair_across_without_hydrogen": {"atoms": "S–O", "angstrom": 3.04}, "hydrogens_on_no_anion": 0, "oxygens_with_two_or_more_hydrogens": 1, "quench_ps": 14.1, "structure_from_learned_potential": {"lattice_angstrom": [[11.0, 0.0, 0.0], [-5.5, 9.526, 0.0], [0.0, 0.0, 26.787]], "sites_fractional": [["Mo", 0.1736, 0.6871, 0.0589], ["S", 0.8398, 0.3537, 0.0008], ["S", 0.8407, 0.3542, 0.1169], ["Mo", 0.3411, 0.0215, 0.0587], ["S", 0.0071, 0.6868, 0.001], ["S", 0.0071, 0.6869, 0.1171], ["Mo", 0.1745, 0.1874, 0.0585], ["S", 0.8416, 0.854, 0.0017], ["S", 0.8405, 0.8524, 0.1164], ["Mo", 0.3406, 0.5208, 0.0589], ["S", 0.0071, 0.1876, 0.0005], ["S", 0.01, 0.1913, 0.116], ["Mo", 0.5072, 0.8538, 0.0593], ["S", 0.1741, 0.5209, 0.0007], ["S", 0.1735, 0.5205, 0.1169], ["Mo", 0.508, 0.3536, 0.059], ["S", 0.1742, 0.0201, 0.0007], ["S", 0.1746, 0.0215, 0.1168], ["Mo", 0.6727, 0.6856, 0.059], ["S", 0.3417, 0.3543, 0.0008], ["S", 0.3412, 0.3543, 0.1169], ["Mo", 0.8419, 0.0219, 0.0592], ["S", 0.5073, 0.6875, 0.0009], ["S", 0.5066, 0.6874, 0.1171], ["Mo", 0.6739, 0.1879, 0.0593], ["S", 0.3411, 0.8543, 0.0008], ["S", 0.3407, 0.8555, 0.1166], ["Mo", 0.8403, 0.52, 0.059], ["S", 0.508, 0.1874, 0.001], ["S", 0.507, 0.1876, 0.1171], ["Mo", 0.0088, 0.8536, 0.059], ["S", 0.6741, 0.52, 0.0008], ["S", 0.6739, 0.5201, 0.1169], ["Mo", 0.007, 0.3548, 0.0584], ["S", 0.6745, 0.0207, 0.002], ["S", 0.6746, 0.0215, 0.1174], ["O", 0.0632, 0.2024, 0.4347], ["O", 0.4205, 0.2318, 0.571], ["O", 0.4249, 0.6666, 0.3037], ["Al", 0.8822, 0.6376, 0.6334], ["Al", 0.5518, 0.3542, 0.2936], ["O", 0.0088, 0.3568, 0.7124], ["Al", 0.6999, 0.2882, 0.6264], ["O", 0.8461, 0.2465, 0.5239], ["O", 0.4913, 0.0794, 0.5047], ["O", 0.6727, 0.0372, 0.8861], ["Al", 0.7664, 0.0633, 0.2459], ["O", 0.8951, 0.8781, 0.7818], ["O", 0.1906, 0.128, 0.5053], ["Al", 0.4476, 0.8121, 0.2636], ["O", 0.5144, 0.4743, 0.5911], ["Al", 0.0648, 0.8535, 0.3944], ["O", 0.3004, 0.4015, 0.4336], ["Al", 0.0743, 0.1726, 0.5306], ["O", 0.4262, 0.7431, 0.7226], ["O", 0.6943, 0.1782, 0.256], ["O", 0.9005, 0.7438, 0.3608], ["Al", 0.13, 0.3907, 0.4146], ["Al", 0.8647, 0.1518, 0.3539], ["B", 0.4295, 0.5287, 0.6005], ["Al", 0.7911, 0.3337, 0.3826], ["O", 0.8538, 0.5101, 0.4064], ["B", 0.3089, 0.6099, 0.3389], ["O", 0.6579, 0.2639, 0.4297], ["Al", 0.9933, 0.5827, 0.4515], ["O", 0.9131, 0.3309, 0.8053], ["Al", 0.3521, 0.1249, 0.517], ["Al", 0.5487, 0.2342, 0.7398], ["O", 0.6216, 0.9006, 0.247], ["Al", 0.5794, 0.0823, 0.449], ["O", 0.5821, 0.9446, 0.6767], ["Al", 0.7709, 0.3677, 0.255], ["O", 0.6756, 0.8664, 0.8128], ["O", 0.2133, 0.9324, 0.3534], ["Al", 0.3841, 0.408, 0.3739], ["Al", 0.4593, 0.9775, 0.5572], ["O", 0.4543, 0.434, 0.309], ["O", 0.4578, 0.1761, 0.3098], ["O", 0.4238, 0.0238, 0.8411], ["O", 0.5873, 0.0849, 0.6052], ["Al", 0.019, 0.4511, 0.6547], ["O", 0.8772, 0.0221, 0.3854], ["O", 0.1757, 0.5486, 0.7811], ["O", 0.2865, 0.2198, 0.3743], ["O", 0.2913, 0.471, 0.6005], ["O", 0.9326, 0.5344, 0.5171], ["O", 0.0902, 0.7554, 0.4372], ["O", 0.3307, 0.449, 0.7384], ["Al", 0.995, 0.0439, 0.2698], ["B", 0.5473, 0.7875, 0.5871], ["O", 0.4458, 0.3054, 0.7575], ["Al", 0.2795, 0.9467, 0.7857], ["O", 0.7086, 0.0473, 0.4723], ["O", 0.7357, 0.3176, 0.7543], ["O", 0.8142, 0.7412, 0.6635], ["B", 0.6906, 0.69, 0.6894], ["O", 0.0648, 0.9988, 0.4197], ["O", 0.1387, 0.3592, 0.5269], ["O", 0.2587, 0.476, 0.3557], ["Al", 0.0685, 0.3594, 0.7773], ["O", 0.4391, 0.9287, 0.3064], ["O", 0.0452, 0.9595, 0.6061], ["O", 0.8789, 0.018, 0.6459], ["O", 0.1672, 0.1047, 0.2795], ["O", 0.8942, 0.8696, 0.2869], ["O", 0.8026, 0.0856, 0.7441], ["Al", 0.8279, 0.2356, 0.7201], ["O", 0.6074, 0.557, 0.6993], ["O", 0.6683, 0.389, 0.5812], ["O", 0.1867, 0.8087, 0.8314], ["O", 0.7293, 0.4068, 0.3249], ["O", 0.903, 0.0461, 0.2117], ["Al", 0.0664, 0.1082, 0.6436], ["O", 0.8025, 0.2177, 0.6536], ["O", 0.1121, 0.2269, 0.784], ["O", 0.8962, 0.0594, 0.522], ["O", 0.5683, 0.2281, 0.6745], ["O", 0.3092, 0.9233, 0.6502], ["Al", 0.1945, 0.7615, 0.6798], ["O", 0.6923, 0.8836, 0.5904], ["Al", 0.7489, 0.5577, 0.3676], ["O", 0.2038, 0.0609, 0.7879], ["O", 0.183, 0.5964, 0.6775], ["B", 0.8572, 0.4071, 0.7863], ["O", 0.2595, 0.6909, 0.3555], ["O", 0.1825, 0.1532, 0.6909], ["Al", 0.2429, 0.2143, 0.4422], ["Al", 0.7754, 0.9278, 0.7576], ["Al", 0.0421, 0.0461, 0.8094], ["O", 0.8348, 0.6896, 0.5767], ["Al", 0.2522, 0.2233, 0.748], ["Al", 0.2823, 0.576, 0.7273], ["O", 0.6183, 0.5813, 0.8005], ["O", 0.7064, 0.1551, 0.3528], ["O", 0.1076, 0.2295, 0.5964], ["Al", 0.0011, 0.409, 0.5223], ["Al", 0.5791, 0.3665, 0.4477], ["B", 0.1567, 0.3759, 0.581], ["O", 0.5734, 0.4617, 0.3936], ["Al", 0.7798, 0.5379, 0.5365], ["O", 0.9547, 0.3247, 0.3782], ["O", 0.6987, 0.6579, 0.3193], ["O", 0.6359, 0.3953, 0.2366], ["O", 0.2838, 0.9571, 0.5552], ["O", 0.9534, 0.0548, 0.8609], ["O", 0.6661, 0.8005, 0.7088], ["O", 0.0549, 0.4251, 0.5935], ["Al", 0.5708, 0.103, 0.3089], ["O", 0.4092, 0.2334, 0.4617], ["B", 0.8143, 0.1164, 0.5051], ["Al", 0.1049, 0.6671, 0.7921], ["O", 0.8634, 0.4717, 0.648], ["O", 0.6614, 0.4971, 0.4911], ["Al", 0.7358, 0.7418, 0.8212], ["O", 0.9394, 0.4367, 0.2369], ["Al", 0.849, 0.862, 0.6065], ["O", 0.0721, 0.4767, 0.458], ["Al", 0.4787, 0.0377, 0.6721], ["Al", 0.5405, 0.605, 0.2833], ["O", 0.51, 0.6696, 0.615], ["Al", 0.7741, 0.9675, 0.8669], ["O", 0.4377, 0.0477, 0.7407], ["O", 0.7542, 0.7895, 0.8858], ["Al", 0.5048, 0.4878, 0.7534], ["Al", 0.1723, 0.9069, 0.6052], ["O", 0.4584, 0.8201, 0.5655], ["O", 0.0657, 0.7393, 0.6353], ["O", 0.3054, 0.7343, 0.2237], ["O", 0.4576, 0.9672, 0.4075], ["B", 0.5481, 0.823, 0.7015], ["B", 0.5238, 0.3596, 0.5791], ["B", 0.9917, 0.0673, 0.4137], ["B", 0.8364, 0.7712, 0.3203], ["Al", 0.2719, 0.1035, 0.327], ["O", 0.9017, 0.1276, 0.2927], ["Al", 0.7307, 0.0396, 0.6297], ["O", 0.9196, 0.5476, 0.787], ["O", 0.1756, 0.7935, 0.7409], ["O", 0.5618, 0.6101, 0.2202], ["Al", 0.3367, 0.8722, 0.3638], ["H", 0.0223, 0.527, 0.2405], ["H", 0.8738, 0.9722, 0.1872], ["H", 0.2703, 0.7913, 0.2101], ["H", 0.5914, 0.5446, 0.2098], ["H", 0.8145, 0.7863, 0.9112], ["H", 0.3621, 0.9512, 0.8647], ["H", 0.5152, 0.0298, 0.8453], ["H", 0.7088, 0.1139, 0.9093]]}, "structure_after_r2scan": {"lattice_angstrom": [[11.0, 0.0, 0.0], [-5.5, 9.526, 0.0], [0.0, 0.0, 26.787]], "sites_fractional": [["Mo", 0.1975, 0.7309, 0.0572], ["S", 0.8631, 0.3976, 0.9991], ["S", 0.8643, 0.399, 0.1158], ["Mo", 0.3642, 0.0649, 0.0571], ["S", 0.031, 0.7306, 0.9986], ["S", 0.0311, 0.7313, 0.1154], ["Mo", 0.1974, 0.2314, 0.057], ["S", 0.8637, 0.8981, 0.999], ["S", 0.8636, 0.8954, 0.114], ["Mo", 0.364, 0.565, 0.0575], ["S", 0.0307, 0.2317, 0.9987], ["S", 0.0322, 0.2331, 0.1154], ["Mo", 0.5307, 0.8974, 0.0578], ["S", 0.1975, 0.5645, 0.9989], ["S", 0.1968, 0.5642, 0.1157], ["Mo", 0.5303, 0.3976, 0.0574], ["S", 0.198, 0.065, 0.9985], ["S", 0.1971, 0.0645, 0.1154], ["Mo", 0.6952, 0.7299, 0.057], ["S", 0.3642, 0.3984, 0.999], ["S", 0.3636, 0.3977, 0.1157], ["Mo", 0.8653, 0.0659, 0.0574], ["S", 0.5297, 0.7315, 0.9988], ["S", 0.5301, 0.7308, 0.1161], ["Mo", 0.6971, 0.2323, 0.058], ["S", 0.3649, 0.898, 0.999], ["S", 0.3638, 0.8984, 0.1154], ["Mo", 0.8639, 0.5649, 0.0572], ["S", 0.5311, 0.2314, 0.9991], ["S", 0.5296, 0.2312, 0.116], ["Mo", 0.0319, 0.8977, 0.0567], ["S", 0.6967, 0.564, 0.9988], ["S", 0.697, 0.5644, 0.1154], ["Mo", 0.0307, 0.3982, 0.0571], ["S", 0.6978, 0.0661, 0.0006], ["S", 0.6985, 0.0652, 0.1163], ["O", 0.0603, 0.1946, 0.4352], ["O", 0.4173, 0.2261, 0.5709], ["O", 0.4257, 0.663, 0.3034], ["Al", 0.8724, 0.6247, 0.6336], ["Al", 0.5497, 0.3486, 0.2931], ["O", 0.0101, 0.34, 0.7101], ["Al", 0.6926, 0.2773, 0.6287], ["O", 0.8431, 0.2389, 0.5226], ["O", 0.4877, 0.0709, 0.5056], ["O", 0.6572, 0.011, 0.8868], ["Al", 0.7704, 0.0643, 0.2461], ["O", 0.8855, 0.8579, 0.7823], ["O", 0.1867, 0.1194, 0.5055], ["Al", 0.4512, 0.8099, 0.2631], ["O", 0.5107, 0.4699, 0.5898], ["Al", 0.0638, 0.8462, 0.3943], ["O", 0.2972, 0.3928, 0.4336], ["Al", 0.0697, 0.1625, 0.531], ["O", 0.4177, 0.7364, 0.725], ["O", 0.6976, 0.1782, 0.256], ["O", 0.899, 0.7377, 0.3606], ["Al", 0.1284, 0.3841, 0.4151], ["Al", 0.8619, 0.1438, 0.3551], ["B", 0.4232, 0.5197, 0.6016], ["Al", 0.7888, 0.3264, 0.3831], ["O", 0.8516, 0.5029, 0.4069], ["B", 0.3089, 0.6057, 0.3383], ["O", 0.6543, 0.2555, 0.43], ["Al", 0.9908, 0.5753, 0.4522], ["O", 0.9071, 0.3108, 0.7968], ["Al", 0.3485, 0.1174, 0.5174], ["Al", 0.5378, 0.2218, 0.7402], ["O", 0.6253, 0.9018, 0.2469], ["Al", 0.5747, 0.0739, 0.4497], ["O", 0.5722, 0.9321, 0.677], ["Al", 0.7729, 0.3679, 0.2564], ["O", 0.666, 0.8455, 0.813], ["O", 0.2118, 0.9255, 0.3531], ["Al", 0.3824, 0.4021, 0.374], ["Al", 0.4534, 0.9683, 0.5579], ["O", 0.4522, 0.4278, 0.3089], ["O", 0.4571, 0.1709, 0.3094], ["O", 0.4135, 0.9966, 0.8424], ["O", 0.5815, 0.0755, 0.6061], ["Al", 0.0125, 0.4377, 0.655], ["O", 0.8734, 0.0132, 0.3865], ["O", 0.1643, 0.5371, 0.7816], ["O", 0.2853, 0.2137, 0.374], ["O", 0.2845, 0.4587, 0.6029], ["O", 0.9289, 0.5253, 0.5175], ["O", 0.0858, 0.7482, 0.4382], ["O", 0.3133, 0.4397, 0.7405], ["Al", 0.9948, 0.0398, 0.2701], ["B", 0.5391, 0.778, 0.5883], ["O", 0.4296, 0.2891, 0.7572], ["Al", 0.2718, 0.9287, 0.7873], ["O", 0.7043, 0.0382, 0.4718], ["O", 0.7241, 0.305, 0.7551], ["O", 0.7977, 0.723, 0.6632], ["B", 0.6731, 0.6727, 0.6884], ["O", 0.065, 0.993, 0.4193], ["O", 0.1359, 0.3495, 0.5277], ["O", 0.2591, 0.4723, 0.3558], ["Al", 0.0749, 0.3481, 0.7743], ["O", 0.4401, 0.9248, 0.3061], ["O", 0.0359, 0.9481, 0.6054], ["O", 0.8705, 0.0052, 0.6468], ["O", 0.1669, 0.0981, 0.2795], ["O", 0.8927, 0.8646, 0.2864], ["O", 0.7939, 0.0658, 0.7443], ["Al", 0.8282, 0.2234, 0.7248], ["O", 0.5856, 0.5403, 0.6982], ["O", 0.6647, 0.382, 0.5832], ["O", 0.1756, 0.7917, 0.8334], ["O", 0.7279, 0.4006, 0.3252], ["O", 0.909, 0.0519, 0.2118], ["Al", 0.0569, 0.0947, 0.6439], ["O", 0.7916, 0.2049, 0.6578], ["O", 0.1043, 0.2064, 0.7842], ["O", 0.8915, 0.0502, 0.5221], ["O", 0.5567, 0.2168, 0.6751], ["O", 0.3001, 0.9125, 0.6514], ["Al", 0.1834, 0.7514, 0.6807], ["O", 0.6843, 0.8731, 0.5909], ["Al", 0.7474, 0.5511, 0.3677], ["O", 0.1927, 0.0392, 0.7898], ["O", 0.1731, 0.5876, 0.6779], ["B", 0.8472, 0.3913, 0.7859], ["O", 0.2581, 0.6862, 0.3544], ["O", 0.1725, 0.1307, 0.6911], ["Al", 0.2396, 0.2052, 0.442], ["Al", 0.7662, 0.9085, 0.758], ["Al", 0.0308, 0.0265, 0.8107], ["O", 0.8295, 0.6794, 0.5764], ["Al", 0.2388, 0.1931, 0.749], ["Al", 0.273, 0.5711, 0.7278], ["O", 0.6043, 0.5617, 0.7996], ["O", 0.7045, 0.1488, 0.3529], ["O", 0.1011, 0.2178, 0.5971], ["Al", 0.9991, 0.4008, 0.5224], ["Al", 0.5746, 0.3571, 0.4477], ["B", 0.151, 0.3645, 0.5819], ["O", 0.5713, 0.4546, 0.3939], ["Al", 0.7754, 0.5275, 0.5367], ["O", 0.9524, 0.317, 0.3793], ["O", 0.6976, 0.6507, 0.3186], ["O", 0.6371, 0.393, 0.2369], ["O", 0.2789, 0.9499, 0.5564], ["O", 0.9404, 0.0353, 0.8613], ["O", 0.6539, 0.7855, 0.7091], ["O", 0.0483, 0.4135, 0.5936], ["Al", 0.5717, 0.0992, 0.308], ["O", 0.4051, 0.2232, 0.4614], ["B", 0.8103, 0.1075, 0.5045], ["Al", 0.0919, 0.6513, 0.7939], ["O", 0.8583, 0.4611, 0.6497], ["O", 0.6547, 0.4838, 0.4922], ["Al", 0.7248, 0.72, 0.8211], ["O", 0.9423, 0.4405, 0.2393], ["Al", 0.8399, 0.8498, 0.6061], ["O", 0.0715, 0.4709, 0.4586], ["Al", 0.4707, 0.0267, 0.6726], ["Al", 0.5384, 0.5981, 0.2829], ["O", 0.501, 0.6607, 0.6171], ["Al", 0.7612, 0.944, 0.8678], ["O", 0.4278, 0.035, 0.7417], ["O", 0.7443, 0.7672, 0.8857], ["Al", 0.4858, 0.4717, 0.7531], ["Al", 0.1644, 0.8971, 0.6056], ["O", 0.4502, 0.8101, 0.5664], ["O", 0.0557, 0.731, 0.6364], ["O", 0.311, 0.7336, 0.2226], ["O", 0.4531, 0.9593, 0.4082], ["B", 0.5386, 0.8122, 0.7026], ["B", 0.5204, 0.354, 0.5793], ["B", 0.9892, 0.0595, 0.4142], ["B", 0.8351, 0.765, 0.3197], ["Al", 0.2715, 0.0973, 0.3269], ["O", 0.9015, 0.122, 0.2941], ["Al", 0.7233, 0.0288, 0.6319], ["O", 0.9067, 0.5301, 0.7923], ["O", 0.1651, 0.7781, 0.7426], ["O", 0.5568, 0.6047, 0.2196], ["Al", 0.3369, 0.8674, 0.3629], ["H", 0.0261, 0.5292, 0.2435], ["H", 0.8828, 0.9824, 0.1856], ["H", 0.2796, 0.7909, 0.2066], ["H", 0.5914, 0.5432, 0.2092], ["H", 0.8038, 0.7625, 0.911], ["H", 0.3495, 0.9209, 0.8647], ["H", 0.5067, 0.0071, 0.8478], ["H", 0.6826, 0.0735, 0.9148]]}, "definitions": "The barrier for holes is the channel's valence edge less the insulator's, and that for electrons is the insulator's conduction edge less the channel's. By our own rule, the glass's valence edge passes over one filled level for every 20 anions, which in oxides usually puts it 0.2 to 0.7 eV under the highest, and with nitrogen can put it further. Its conduction edge passes over up to as many empty levels that are spread over fewer than ten atoms.", "run_times": ["r²SCAN and HSE06 on the channel in our DFT code, 2 runs (3 to 12 atoms): 8 to 30 s each on 16 vCPUs (AMD EPYC, Intel Xeon).", "melt, quench and vibrations of the glass with PET-MAD, 6 runs (125 atoms): 2,218 to 2,417 s each on 4 vCPUs (AMD EPYC).", "r²SCAN relaxation of the glass in our DFT code, 6 runs (125 atoms): 104 to 280 s each on 16 vCPUs (AMD EPYC).", "levels of the glass in our DFT code, once with HSE06 and twice with dielectric-dependent PBE0, 6 runs (125 atoms): 142 to 406 s each on 16 vCPUs (AMD EPYC, Intel Xeon).", "melt and quench of the film with PET-MAD, 16 runs (152 atoms): 932 to 2,640 s each on 4 vCPUs (AMD EPYC, Intel Xeon).", "relaxation of the sheet on the film with PET-MAD and D3, 16 runs (188 atoms): 267 to 714 s each on 4 vCPUs (AMD EPYC, Intel Xeon).", "r²SCAN+rVV10 relaxation of the stack in our DFT code, 16 runs (188 atoms): 43 to 129 s each on 16 vCPUs (AMD EPYC, Intel Xeon)."]}